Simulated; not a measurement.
{"formula": "Cs2NaPuBr6", "space_group": "Fm-3m", "property": "magnetic ground state among collinear orders", "method": {"name": "r²SCAN+U (U = 1 eV on Pu)", "program": "dft", "known_error": "Our tests don't give its error for the magnetic order of a compound of Np or Pu, and it can choose the wrong order, or give one to a crystal that really has none."}, "notes": ["The moments are spins alone, and a site's is that within a sphere whose radius is about 0.4 of its atom's shortest bond.", "The values with spin–orbit coupling rest on a further run, with no atom moved and the spins started along c. All the others leave it out. A small change in an actinide's spin doesn't show that the coupling matters little.", "The moments on plutonium are the spins alone, without the orbital moment, which opposes the spin and is usually as large or larger. The real moments on plutonium, and their order, may be quite different, or they may vanish. With five 5f electrons plutonium's real moment is about 1 μB at most, and with six it is zero, so a larger spin here doesn't mean a larger real moment.", "With spin–orbit coupling a gap in r²SCAN+U is usually too narrow, so it needn't be nearer the real one than the gap without."], "caution": "Some of these results are doubtful; see the notes after them.", "values": {"magnetic_order": "ferromagnetic", "kind_of_order_is_decided_in_this_method": false, "net_moment_μB_per_formula_unit": 5.0, "magnetisation_T": 0.15, "site_moments_μB": {"Pu": 4.79}, "with_spin_orbit": {"sizes_of_spin_moments_μB": {"Pu": 4.62}, "net_spin_moment_μB_per_formula_unit": 4.85}, "without_it_on_the_same_k_points": {"sizes_of_spin_moments_μB": {"Pu": 4.79}, "net_spin_moment_μB_per_formula_unit": 5.0}, "list_of_orders": [{"order": "parallel spins", "energy_meV_per_magnetic_atom": 0}, {"order": "spins opposed in 2/3 of the Pu–Pu pairs at 8.12 Å", "energy_meV_per_magnetic_atom": 0.1}, {"order": "spins opposed in half of the Pu–Pu pairs at 8.12 Å", "energy_meV_per_magnetic_atom": 0.2}]}, "structure": {"cell": {"a": 11.489}, "sites": [["Cs", "8c", 0.25, 0.25, 0.25], ["Na", "4a", 0, 0, 0], ["Pu", "4b", 0.5, 0.5, 0.5], ["Br", "24e", 0.251, 0, 0]], "relaxed_in": "r²SCAN+U (U = 1 eV on Pu)", "starting_structure": "a calculated one from the Alexandria database"}, "ground_state": {"method": "r²SCAN+U", "program": "dft", "energy_above_hull_meV_per_atom": 0}, "notes_on_the_results": {"notes": ["By their coarse meshes of k-points, the list's energies can be several meV off.", "The magnetic order is undecided, since the lowest states are too close to rank with confidence. One of them has opposed spins and no net moment, and the values are for another. The spins lie 8.1 Å or more apart and hardly couple, so they would be paramagnetic at all but the lowest temperatures.", "This is the lowest state found from three collinear starts. The list's distances and energies, per Pu, are from rougher runs with fewer k-points, on the structure relaxed from parallel spins. With the full k-points, and relaxed only where that promised a gain, the best other state lies 0.1 meV per Pu higher.", "The electrons with a U may settle in several states, and this is the lowest that a search found in this cell. The orbitals with a U have less symmetry than the starting structure, and the atoms were free to follow. A run that starts from free atoms' orbitals, with high parallel spins, ends instead in a metal. That lies 84 meV per atom above the lowest state that a search of the orbitals finds, with both on a starting guess that a learned potential had relaxed and DFT hadn't."]}}